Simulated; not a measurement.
{"formula": "Ti8SnBi2", "space_group": "C2/m", "property": "relaxed structure and formation energy", "method": {"name": "r²SCAN", "program": "dft", "known_error": "On alloys and other crystals with few anions or none in our tests, it missed measured formation enthalpies by 0.05 eV per atom and volumes by 1.5% on average. Its competing phases and elements may have used any of our builds. Put on one zero, their energies agreed within 0.13 meV per atom in nine of ten, but about one magnetic run in fifty ended in another state."}, "notes": ["DFT took every step of the relaxation. No distortion of lower symmetry was looked for, except any that an order of spins or orbitals brings, so the crystal may be unstable against one.", "The values with spin–orbit coupling rest on a further run, with no atom moved and the spins started along c. All the others leave it out. In our tests on four compounds of Pb, formation energies lay 0.12 eV per atom below measured enthalpies on average without the coupling, and 0.03 below with it.", "The hull is built from a list of measured and predicted phases of these elements, in the same method. Most of those were relaxed by a learned potential and then loosely by DFT, which in a few left the potential's cell as it was.", "In our tests the cohesive energies of 22 transition metals missed by 0.4 eV per atom on average, and a compound carries its elements' errors in proportion.", "Without spin–orbit coupling, which lowers free atoms of Tl, Pb, Bi and Po, the cohesive energy is too high.", "The states at the Fermi level are averaged over about 0.1 eV.", "A label such as Ti1 counts that element's sites, in the structure's order.", "The formation energy is relative to ω-Ti (lower in r²SCAN than its usual form), grey Sn and rhombohedral Bi.", "Our list of phases has no other structure of this formula, so none was compared.", "r²SCAN puts grey tin, the reference for Sn, about 0.1 eV per atom too far below white tin, the metal (against the real difference in Mehl et al., arXiv:2010.07168). So a metal's formation energy can be about 0.1 eV too high for each Sn atom, as our fit to measured intermetallics also finds, with a wide scatter. That changes its energy above the hull only where elemental Sn is a competing phase.", "r²SCAN can give a metal moments that are too large, or that the real one lacks, and can choose the wrong order."], "caution": "Some of these results are doubtful; see the notes after them.", "structure": {"cell": {"a": 14.146, "b": 4.665, "c": 7.182, "beta": 118.45}, "sites": [["Ti", "4i", 0.0858, 0, 0.445], ["Ti", "4i", 0.1761, 0, 0.8944], ["Ti", "4i", 0.3555, 0, 0.8127], ["Ti", "4i", 0.4685, 0, 0.252], ["Sn", "2a", 0, 0, 0], ["Bi", "4i", 0.2938, 0, 0.3538]], "relaxed_in": "r²SCAN", "before_relaxation": {"source": "a calculated one from the Alexandria database", "space_group": "C2/m", "cell": {"a": 14.12, "b": 4.618, "c": 7.159, "beta": 117.47}, "sites": [["Ti", "4i", 0.0827, 0, 0.4414], ["Ti", "4i", 0.1737, 0, 0.8937], ["Ti", "4i", 0.3499, 0, 0.8015], ["Ti", "4i", 0.4676, 0, 0.243], ["Sn", "2a", 0, 0, 0], ["Bi", "4i", 0.295, 0, 0.3512]]}}, "values": {"formation_energy_eV_per_atom": -0.214, "energy_above_hull_meV_per_atom": 47, "cohesive_energy_eV_per_atom": 4.33, "band_gap_eV": 0.0, "states_at_fermi_level_per_eV_per_atom": 0.56, "unenhanced_sommerfeld_coefficient_mJ_per_K2_per_mol_of_atoms": 1.32, "density_g_per_cm3": 7.33, "volume_Å3_per_atom": 18.94, "magnetic_order": "antiferromagnetic", "kind_of_order_is_decided_in_this_method": true, "net_moment_μB_per_formula_unit": 0.0, "formation_energy_with_spin_orbit_eV_per_atom": -0.193, "band_gap_with_spin_orbit_eV": 0.0, "states_at_fermi_level_with_spin_orbit_per_eV_per_atom": 0.56, "dimensions_of_bonding": 3, "is_polar": false, "nearest_neighbours_Å": {"Ti–Ti": 2.74, "Ti–Sn": 2.83, "Ti–Bi": 2.84}, "neighbours": {"Ti1": "10 Ti (4 at 2.81 to 2.89 and 6 at 3.32 to 3.52 Å), 1 Sn at 2.83 Å and 3 Bi (2 at 2.84 and 1 at 3.31 Å)", "Ti2": "9 Ti at 2.85 to 3.33 Å, 3 Bi (1 at 2.90 and 2 at 3.09 Å) and 1 Sn at 2.93 Å", "Ti3": "8 Ti (3 at 2.74 to 2.86 and 5 at 3.31 to 3.45 Å), 2 Sn at 2.97 Å and 3 Bi (1 at 2.98 and 2 at 2.99 Å)", "Ti4": "7 Ti at 2.74 to 3.23 Å, 2 Bi at 2.89 and 3.20 Å and 2 Sn at 3.11 Å", "Sn": "12 Ti at 2.83 to 3.11 Å [distorted cuboctahedron]", "Bi": "11 Ti at 2.84 to 3.31 Å"}, "shortest_distances_of_other_pairs_Å": {"Sn–Bi": 3.7, "Bi–Bi": 3.72}, "lowest_mixture_of_other_formulas": [{"formula": "Ti3Bi", "space_group": "C2/m", "share_of_atoms": 0.364, "formation_energy_eV_per_atom": -0.189, "structure_is_from": "our own calculations"}, {"formula": "Ti3Sn", "space_group": "Pm-3n", "share_of_atoms": 0.364, "formation_energy_eV_per_atom": -0.344, "structure_is_by_analogy": true}, {"formula": "Ti2Bi", "space_group": "I4/mmm", "share_of_atoms": 0.273, "formation_energy_eV_per_atom": -0.248, "structure_is_from": "the Materials Project"}], "energy_above_that_mixture_meV_per_atom": 47}, "notes_on_the_results": {"notes": ["Started from a learned potential's guess instead, DFT relaxes the crystal into another form, which isn't clearly lower."]}, "run_times": {"relaxation_and_ground_state": ["The learned potential PET-MAD, first guess at the structure, which DFT may not use (11 atoms): 18 s on 4 vCPUs (AMD EPYC).", "r²SCAN single point (11 atoms, 48 k-points, spin-polarised): 59 s on 4 vCPUs (AMD EPYC).", "r²SCAN single point, 3 runs (11 atoms, 160 k-points, spin-polarised, light settings): 26 to 56 s each on 16 vCPUs (AMD EPYC), summing to 2.1 min.", "r²SCAN relaxation, 7 runs (spin-polarised): from 21 s (11 atoms, 80 k-points, 7 steps) to 65 s (22 atoms, 120 k-points, 6 steps) on 16 vCPUs (AMD EPYC), summing to 4.9 min.", "r²SCAN single point, 4 runs (11 atoms): from 10 s (160 k-points, light settings) to 19 s (48 k-points, spin-polarised) on 4 vCPUs (AMD EPYC), summing to 55 s.", "r²SCAN single point, 85 runs (spin-polarised): from 9 s (11 atoms, 160 k-points, light settings) to 2.3 min (22 atoms, 120 k-points, light settings) on 16 vCPUs, summing to 37 min.", "r²SCAN single point with band energies (22 atoms, 210 k-points, bands at 178 k-points, spin-polarised): 1.9 min on 16 vCPUs (AMD EPYC).", "r²SCAN single point with density of states (22 atoms, 48 k-points, 384-point k-mesh for the density of states, spin-polarised): 56 s on 16 vCPUs (AMD EPYC).", "r²SCAN+SOC single point with density of states (22 atoms, 48 k-points, 384-point k-mesh for the density of states): 2.0 min on 16 vCPUs (AMD EPYC).", "Together these used 13 vCPU-hours."]}}